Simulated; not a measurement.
{"formula": "Li4GaCr3O8", "space_group": "P2/m", "property": "band gap", "method": {"name": "HSE06, without phonons or spin–orbit coupling", "program": "dft", "known_error": "In our tests on 44 magnetic insulators of 3d metals, HSE06 missed the measured gap, mostly an edge of absorption, by 0.7 eV on average, and was usually too wide."}, "notes": ["Excitations within a partly filled d shell can absorb light far below this gap.", "The remaining notes are on the crystal's structure and ground state.", "r²SCAN+U can choose the wrong magnetic order, or give one to a crystal that really has none."], "values": {"band_gap_eV": 5.12, "gap_type": null, "least_direct_gap_eV": null, "sizes_of_the_largest_moments_within_atomic_spheres_μB": {"Cr": 2.45}}, "structure": {"cell": {"a": 5.022, "b": 5.82, "c": 5.078, "beta": 109.22}, "sites": [["Li", "1a", 0, 0, 0], ["Li", "1b", 0, 0.5, 0], ["Li", "2j", 0.5, 0.2498, 0], ["Ga", "1g", 0.5, 0, 0.5], ["Cr", "1h", 0.5, 0.5, 0.5], ["Cr", "2k", 0, 0.2495, 0.5], ["O", "2m", 0.2438, 0, 0.7262], ["O", "2n", 0.2402, 0.5, 0.726], ["O", "4o", 0.2591, 0.249, 0.2738]], "relaxed_in": "r²SCAN+U (U = 1 eV on Cr)", "starting_structure": "a calculated one from the Materials Project"}, "ground_state": {"method": "r²SCAN+U", "program": "dft", "energy_above_hull_meV_per_atom": 12, "band_gap_eV": 3.61, "magnetic_order": "antiferromagnetic"}, "notes_on_the_results": {"notes": ["Whether the gap is direct is left open, since the calculated cell, of 32 atoms, is nearly 8 copies of a smaller one, whose bands it folds together."]}, "run_times": {"this_property": ["HSE06 single point with band energies (32 atoms, 24 k-points, bands at 7 k-points, spin-polarised): 1.7 min on 16 vCPUs (Intel Xeon)."]}}